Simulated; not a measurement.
{"formula": "Sr4RhNbO8", "space_group": "Cmmm", "property": "Seebeck coefficient against doping and temperature", "of": {"carriers": "holes"}, "method": {"name": "Boltzmann equation at a constant relaxation time, on r²SCAN's bands with spin–orbit coupling", "program": "The DFT code and BoltzTraP2 26.3.1", "known_error": "In our only tests with gaps over 1 eV in r²SCAN, on three oxides and TiCoSb, whose gaps reach 2.2 eV, it fell short of all 14 measured coefficients, typically by a third."}, "notes": ["BoltzTraP2 interpolated the bands from 229 k-points that symmetry leaves distinct, and misses further points near the edges by about 1 meV.", "Each mass is that of one parabolic band with as many holes and the same conductivity or Seebeck coefficient.", "While one sign of carrier conducts, the coefficient depends on how the relaxation time changes with energy, and not on its length. The second set of values has scattering in proportion to the density of states, which in doped crystals missed measurements by more, nearly always falling short, and sometimes had the wrong sign.", "The highest power factor is sought among the dopings of 10¹⁷ to 10²¹ per cm³ that give the coefficient the carriers' own sign, and leave the Fermi level within 0.5 eV of the gap.", "Doping only moves the Fermi level in the static crystal's bands, which is crude at 10²¹ per cm³. Phonon drag and polarons are left out, and whether the crystal can be so doped or so heated isn't calculated.", "The remaining notes are on the crystal's structure and ground state.", "In our tests on compounds of Rh, Ir, Pd, Pt or Au with oxygen or a halogen, the gap in r²SCAN was typically 30 to 50% narrower than HSE06's, which may itself be too wide."], "caution": "Some of these results are doubtful; see the notes after them.", "values": {"net_doping_per_cm3": [1e+18, 1e+19, 1e+20, 1e+21], "seebeck_coefficient_microvolt_per_K": {"300 K": [650, 452, 255, 84], "600 K": [724, 526, 328, 139], "900 K": [771, 573, 375, 182]}, "seebeck_coefficient_with_scattering_by_density_of_states_microvolt_per_K": {"300 K": [623, 424, 225, 22], "600 K": [677, 479, 280, 82], "900 K": [720, 529, 331, 138]}, "seebeck_coefficient_by_axis_microvolt_per_K": {"a": {"300 K": [646, 447, 250, 70], "600 K": [710, 512, 314, 121], "900 K": [756, 559, 361, 168]}, "b": {"300 K": [955, 756, 547, 242], "600 K": [869, 670, 468, 244], "900 K": [854, 656, 456, 248]}, "c": {"300 K": [645, 447, 249, 67], "600 K": [708, 510, 311, 118], "900 K": [754, 556, 358, 165]}}, "conductivity_over_relaxation_time_1e18_per_ohm_m_s": {"300 K": [0.012, 0.12, 1.2, 10], "600 K": [0.0088, 0.088, 0.87, 7.1], "900 K": [0.006, 0.06, 0.59, 5.1]}, "conductivity_over_relaxation_time_by_axis_1e18_per_ohm_m_s": {"a": {"300 K": [0.018, 0.18, 1.8, 14], "600 K": [0.012, 0.12, 1.2, 9.1], "900 K": [0.0077, 0.077, 0.75, 6.2]}, "b": {"300 K": [0.00059, 0.006, 0.07, 2.6], "600 K": [0.0025, 0.025, 0.26, 3.3], "900 K": [0.0029, 0.029, 0.29, 3.1]}, "c": {"300 K": [0.018, 0.18, 1.8, 14], "600 K": [0.012, 0.12, 1.2, 8.9], "900 K": [0.0075, 0.075, 0.74, 6.0]}}, "undoped_seebeck_coefficient_microvolt_per_K": {"900 K": -826}, "undoped_seebeck_coefficient_with_scattering_by_density_of_states_microvolt_per_K": {"900 K": -988}, "undoped_seebeck_coefficient_by_axis_microvolt_per_K": {"a": {"900 K": -856}, "b": {"900 K": 1280}, "c": {"900 K": -859}}, "undoped_conductivity_over_relaxation_time_1e18_per_ohm_m_s": {"900 K": 0.00042}, "undoped_conductivity_over_relaxation_time_by_axis_1e18_per_ohm_m_s": {"a": {"900 K": 0.00062}, "b": {"900 K": 1.8e-05}, "c": {"900 K": 0.00061}}, "undoped_carriers_of_each_sign_per_cm3": {"900 K": 6400000000000000.0}, "fermi_level_below_the_valence_band_top_eV": {"300 K": [-0.14, -0.08, -0.02, 0.08], "600 K": [-0.34, -0.22, -0.1, 0.04], "900 K": [-0.56, -0.38, -0.2, -0.01]}, "conductivity_mass_in_electron_masses": {"300 K": [2.3, 2.3, 2.3, 2.8], "600 K": [3.2, 3.2, 3.3, 4.0], "900 K": [4.7, 4.7, 4.8, 5.5]}, "seebeck_mass_in_electron_masses": {"300 K": [3.4, 3.4, 3.3, 2.9], "600 K": [3.0, 3.0, 3.0, 2.7], "900 K": [2.9, 2.9, 2.9, 2.7]}, "highest_power_factor_over_relaxation_time_1e10_W_per_m_K2_s": {"300 K": 9.5, "600 K": 15, "900 K": 17}, "doping_at_that_power_factor_per_cm3": {"300 K": 3e+20, "600 K": 6e+20, "900 K": 9e+20}, "seebeck_coefficient_at_that_power_factor_microvolt_per_K": {"300 K": 166, "600 K": 184, "900 K": 192}, "gap_of_these_bands_eV": 1.73}, "structure": {"cell": {"a": 5.567, "b": 12.711, "c": 5.559}, "sites": [["Sr", "4i", 0, 0.3524, 0], ["Sr", "4j", 0, 0.1453, 0.5], ["Rh", "2a", 0, 0, 0], ["Nb", "2c", 0.5, 0, 0.5], ["O", "4i", 0, 0.1641, 0], ["O", "4j", 0, 0.3395, 0.5], ["O", "8o", 0.2527, 0, 0.2535]], "relaxed_in": "r²SCAN", "starting_structure": "a guess, made by putting other elements into another crystal's structure, and relaxing or resizing it with learned potentials"}, "ground_state": {"method": "r²SCAN", "program": "dft", "energy_above_hull_meV_per_atom": 0, "magnetic_order": "none"}, "notes_on_the_results": {"notes": ["The bands have a gap of 1.73 eV, against a gap of 1.74 eV without spin–orbit coupling.", "Within 0.3 eV of their top, the valence bands have maxima at the zone-boundary point k = (0.5, 0.5, 0.5) (one valley), at the zone-boundary point k = (0, 1, 0) (one valley, 0.09 eV lower), at the zone-boundary point k = (0, 1, 0) (one valley, 0.21 eV lower) and at a point near k = (0.31, 1, 0.5) (2 valleys, 0.30 eV lower). Here k is in the reciprocal axes of the conventional cell. Valleys with a barrier of under 15 meV between them count as one.", "The undoped values hang on the gap, and the coefficient above all on the assumption that electrons and holes have the same relaxation time. At 900 K they hold only for a perfect crystal, since a real one's defects can outnumber so few carriers. At 900 K the coefficient can be tens of μV/K off, since the sums count no state over 18 kT from the Fermi level. At 300 and 600 K the gap is too wide for the sums to give them.", "The values without an axis are for grains of all orientations side by side. It can conduct under 5% as well along b as it does at best, so the coefficient there is of little use."]}, "run_times": {"this_property": ["r²SCAN+SOC single point with band energies, 3 runs (14 atoms, 48 k-points): from 16 s (bands at 42 k-points) to 39 s (bands at 99 k-points) on 16 vCPUs (AMD EPYC), summing to 83 s.", "BoltzTraP2, band interpolation and Boltzmann transport (14 atoms, 7 bands, 229 irreducible k-points): 4 s on 4 vCPUs (AMD EPYC).", "BoltzTraP2, band interpolation and search for valleys (14 atoms, 7 bands, 229 irreducible k-points): 3 s on 4 vCPUs (AMD EPYC).", "Together these used 23 vCPU-minutes."]}}